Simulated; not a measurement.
{"formula": "Tl3YPu2Se6", "space_group": "C2/m", "property": "relaxed structure and formation energy", "method": {"name": "r²SCAN+rVV10", "program": "dft", "known_error": "On compounds of Pa to Cm in our tests, with or without rVV10, it missed over 50 measured formation enthalpies by 0.07 to 0.08 eV per atom and 147 volumes by 2.2% on average."}, "notes": ["A learned potential took the relaxation's first steps, and DFT finished it. No distortion of lower symmetry was looked for, except any that an order of spins or orbitals brings, so the crystal may be unstable against one.", "The values with spin–orbit coupling rest on a further run, with no atom moved and the spins started along c. All the others leave it out. With Pa to Cm we haven't tested the coupling's effect on the formation energy against measurement, and it can differ much between functionals and between programs.", "The hull is built from a list of measured and predicted phases of these elements, in the same method. Most of those were relaxed by a learned potential and then loosely by DFT, which in a few left the potential's cell as it was.", "In our tests the cohesive energies of 22 transition metals missed by 0.4 eV per atom on average, and a compound carries its elements' errors in proportion.", "In our tests the cohesive energies of Th to Cm missed by up to 1 eV per atom.", "Without spin–orbit coupling, which lowers free atoms of Tl, Pb, Bi and Po, the cohesive energy is too high.", "The density takes Pu's mass number as 244.", "A label such as Tl1 counts that element's sites, in the structure's order.", "Our list of phases has no other structure of this formula, so none was compared.", "A partly filled 5f shell has several states in r²SCAN, and a calculation can end in one that is up to 0.1 eV per atom above the lowest, with another gap and another ranking of the magnetic orders.", "The moments on plutonium are the spins alone, without the orbital moment, which opposes the spin and is usually as large or larger. The real moments on plutonium, and their order, may be quite different, or they may vanish. With five 5f electrons plutonium's real moment is about 1 μB at most, and with six it is zero, so a larger spin here doesn't mean a larger real moment.", "Plutonium has no stable isotope, so this crystal is radioactive.", "With spin–orbit coupling a gap in r²SCAN+rVV10 is usually too narrow, so it needn't be nearer the real one than the gap without.", "r²SCAN+rVV10 can choose the wrong magnetic order, or give one to a crystal that really has none."], "caution": "Some of these results are doubtful; see the notes after them.", "structure": {"cell": {"a": 7.279, "b": 12.725, "c": 8.015, "beta": 107.89}, "sites": [["Tl", "2a", 0, 0, 0], ["Tl", "4g", 0, 0.3318, 0], ["Y", "2d", 0, 0.5, 0.5], ["Pu", "4h", 0, 0.1665, 0.5], ["Se", "4i", 0.2411, 0, 0.7088], ["Se", "8j", 0.2332, 0.3362, 0.7075]], "relaxed_in": "r²SCAN+rVV10", "before_relaxation": {"source": "a calculated one from the Alexandria database", "space_group": "C2/m", "cell": {"a": 7.319, "b": 12.674, "c": 8.104, "beta": 107.5}, "sites": [["Tl", "2a", 0, 0, 0], ["Tl", "4g", 0, 0.3325, 0], ["Y", "2d", 0, 0.5, 0.5], ["Pu", "4h", 0, 0.1666, 0.5], ["Se", "4i", 0.236, 0, 0.7047], ["Se", "8j", 0.2341, 0.3339, 0.7041]]}}, "values": {"formation_energy_eV_per_atom": -1.466, "energy_above_hull_meV_per_atom": 0, "cohesive_energy_eV_per_atom": 4.38, "band_gap_eV": 0.84, "gap_is_direct": true, "least_direct_gap_eV": 0.84, "density_g_per_cm3": 7.82, "volume_Å3_per_atom": 29.44, "magnetic_order": "antiferromagnetic", "kind_of_order_is_decided_in_this_method": false, "net_moment_μB_per_formula_unit": 0.0, "formation_energy_with_spin_orbit_eV_per_atom": -1.416, "band_gap_with_spin_orbit_eV": 0.71, "dimensions_of_bonding": 3, "is_polar": false, "nearest_neighbours_Å": {"Y–Se": 2.87, "Pu–Se": 2.92, "Tl–Se": 3.29}, "neighbours": {"Tl1": "6 Se (4 at 3.29 and 2 at 3.32 Å) [TlSe₆ octahedron, angles 79 to 101°]", "Tl2": "6 Se (2 at 3.29, 2 at 3.30 and 2 at 3.32 Å) [TlSe₆ octahedron, angles 78 to 101°]", "Y": "6 Se (4 at 2.87 and 2 at 2.88 Å) [YSe₆ octahedron, angles 87 to 93°]", "Pu": "6 Se (2 at 2.92 and 4 at 2.93 Å) [PuSe₆ octahedron, angles 85 to 94°]", "Se1": "1 Y at 2.88 Å, 2 Pu at 2.93 Å and 3 Tl (2 at 3.30 and 1 at 3.32 Å)", "Se2": "1 Y at 2.87 Å, 2 Pu at 2.92 and 2.93 Å and 3 Tl (2 at 3.29 and 1 at 3.32 Å)"}, "lowest_mixture_of_other_formulas": [{"formula": "TlPuSe2", "space_group": "R-3m", "share_of_atoms": 0.667, "formation_energy_eV_per_atom": -1.394, "structure_is_from": "Alexandria"}, {"formula": "TlYSe2", "space_group": "R-3m", "share_of_atoms": 0.333, "formation_energy_eV_per_atom": -1.608, "structure_is_from": "the Materials Project"}], "energy_above_that_mixture_meV_per_atom": -1}, "notes_on_the_results": {"notes": ["The lowest orders lie so close that the rougher and the final runs rank them differently, so the kind of order isn't decided.", "Through its 6 Se, each Tl shares edges with 6 Tl, 2 Y and 4 Pu, and corners with 2 Y and 4 Pu. Through its 6 Se, Y shares edges with 6 Tl and 6 Pu, and corners with 6 Tl. Through its 6 Se, Pu shares edges with 6 Tl, 3 Y and 3 Pu, and corners with 6 Tl.", "The formation energy is relative to hcp Tl, hcp Y (ferromagnetic in r²SCAN+rVV10, unlike the real metal; the moments lower that metal by about 40 meV per Y atom), distorted δ-Pu (not its usual form, antiferromagnetic in r²SCAN+rVV10, unlike the real metal) and trigonal Se.", "Its gap is called direct or indirect in the zone of the magnetic cell, which is twice as large as the crystal's primitive cell and folds its bands. r²SCAN puts the filled 5f levels of plutonium too high and the empty ones too low, so the real gap may be much wider than r²SCAN's.", "Spin–orbit coupling changes the gap by at most a third, and on average narrows the direct gaps by under a third of the least one, so the bands are taken not to be inverted by it. Its band edges weren't searched for again with spin–orbit coupling, so its gap with that may be too wide."]}, "run_times": {"relaxation_and_ground_state": ["The learned potential PET-OMat, first guess at the structure, which DFT may not use (12 atoms): 11 s on 4 vCPUs (AMD EPYC).", "r²SCAN+rVV10 single point (12 atoms, 30 k-points, spin-polarised): 3.7 min on 4 vCPUs (Intel Xeon).", "r²SCAN+rVV10 single point, 15 runs (spin-polarised): from 21 s (12 atoms, 4×4×4 k-mesh, light settings) to 9.3 min (24 atoms, 75 k-points) on 16 vCPUs, summing to 33 min.", "r²SCAN+rVV10 relaxation, 6 runs (spin-polarised): from 3.3 min (12 atoms, 5×5×5 k-mesh, 2 steps) to 8.1 min (24 atoms, 72 k-points, 5 steps) on 16 vCPUs (Intel Xeon), summing to 34 min.", "r²SCAN+rVV10 relaxation, 3 runs (24 atoms, spin-polarised): from 20 min (75 k-points, 5 steps) to 46 min (72 k-points, 2 steps) on 32 vCPUs (Intel Xeon), summing to 1.9 h.", "r²SCAN+rVV10 relaxation, with its SCF unconverged, 2 runs (24 atoms, spin-polarised): 6.9 min (32 k-points) and 9.3 min (72 k-points) on 16 vCPUs (Intel Xeon).", "r²SCAN+rVV10 single point with band energies, 3 runs (24 atoms, spin-polarised): from 1.7 min (24 k-points, bands at 11 k-points) to 4.5 min (72 k-points, bands at 75 k-points) on 16 vCPUs (Intel Xeon), summing to 9.3 min.", "r²SCAN+rVV10+SOC single point with band energies (24 atoms, 24 k-points, bands at 11 k-points): 17 min on 16 vCPUs (Intel Xeon).", "Together these used 89 vCPU-hours."]}}